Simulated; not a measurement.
{"series": "surface segregation, as the dopant changes (its sublattice: C sites; crystal: 4H-SiC; face: (0001); cover: H)", "what_changes": "the dopant", "about": "These values are gathered from the members' own records, and the series may have further members that aren't given here. A pair of members is compared in the methods that have both. The methods disagree on it if two put it in opposite orders, each by more than any stated margin, and it's otherwise too close to tell if one is within that margin. Signs are counted likewise. A percentage is null where the mean size is within the margin. Agreement between methods doesn't show that they're right.", "quantities": [{"quantity": "the segregation energy from a deep layer to the lowest site in the outermost layer of the atoms that it replaces, with any cover left in place, in eV", "methods_and_checks": ["Plane-wave PAW DFT on slabs in the DFT code, with no zero-point terms. The structures were relaxed with r²SCAN+rVV10, and any other method is a single point on those. This sort of step missed our check against measurements. Against 6 measured segregation enthalpies on Si(001) and Ge(001), r²SCAN+rVV10 was off by 0.29 eV on average (53% of their mean size), and too low in 4. On the same structures the error was 0.30 eV (53%) in HSE06-D3(BJ), 0.26 eV (47%) in rev-vdW-DF2, 0.28 eV (51%) in RPBE. Of 9 differences over 0.3 eV between those cases, r²SCAN+rVV10 had the right sign in 8, and was off by 0.39 eV (72%) on average. The references are all one laboratory's, from growth that may not have reached equilibrium, and no compound was checked. RPBE has no dispersion term, so can put a state that dispersion binds, as it does a large adsorbed molecule, far too high. The methods' agreement is therefore also counted without it. "], "members": [{"member": "B", "r²SCAN+rVV10": -0.06, "HSE06-D3(BJ)": -0.07, "rev-vdW-DF2": -0.02, "RPBE": -0.01}, {"member": "N", "r²SCAN+rVV10": -0.08, "HSE06-D3(BJ)": -0.07, "rev-vdW-DF2": -0.06, "RPBE": -0.07}, {"member": "S", "r²SCAN+rVV10": -0.67, "HSE06-D3(BJ)": -0.6, "rev-vdW-DF2": -0.58, "RPBE": -0.58}], "agreement": {"margin": 0.03, "all methods but RPBE": {"on_each_member's_sign": {"agree": 2, "disagree": 0, "too_close_to_tell": 1}, "on_each_pair's_order": {"agree": 2, "disagree": 0, "too_close_to_tell": 1}}, "all methods": {"on_each_member's_sign": {"agree": 2, "disagree": 0, "too_close_to_tell": 1}, "on_each_pair's_order": {"agree": 2, "disagree": 0, "too_close_to_tell": 1}}, "HSE06-D3(BJ) against r²SCAN+rVV10": {"on_each_member's_sign": {"agree": 3, "disagree": 0}, "on_each_pair's_order": {"agree": 2, "disagree": 0, "too_close_to_tell": 1}, "mean_difference": 0.0233, "mean_absolute_difference_as_percent_of_the_mean_size": 11.1, "mean_absolute_difference_in_changes_between_members_as_percent_of_their_mean_size": 13.1}, "rev-vdW-DF2 against r²SCAN+rVV10": {"on_each_member's_sign": {"agree": 2, "disagree": 0, "too_close_to_tell": 1}, "on_each_pair's_order": {"agree": 2, "disagree": 0, "too_close_to_tell": 1}, "mean_difference": 0.05, "mean_absolute_difference_as_percent_of_the_mean_size": 18.5, "mean_absolute_difference_in_changes_between_members_as_percent_of_their_mean_size": 11.5}, "RPBE against r²SCAN+rVV10": {"on_each_member's_sign": {"agree": 2, "disagree": 0, "too_close_to_tell": 1}, "on_each_pair's_order": {"agree": 2, "disagree": 0, "too_close_to_tell": 1}, "mean_difference": 0.05, "mean_absolute_difference_as_percent_of_the_mean_size": 18.5, "mean_absolute_difference_in_changes_between_members_as_percent_of_their_mean_size": 13.1}}}, {"quantity": "the segregation energy from a deep layer to the lowest site in the second outermost layer of the atoms that it replaces, with any cover left in place, in eV", "methods_and_checks": ["Plane-wave PAW DFT on slabs in the DFT code, with no zero-point terms. The structures were relaxed with r²SCAN+rVV10, and any other method is a single point on those. This sort of step missed our check against measurements. Against 6 measured segregation enthalpies on Si(001) and Ge(001), r²SCAN+rVV10 was off by 0.29 eV on average (53% of their mean size), and too low in 4. On the same structures the error was 0.30 eV (53%) in HSE06-D3(BJ), 0.26 eV (47%) in rev-vdW-DF2, 0.28 eV (51%) in RPBE. Of 9 differences over 0.3 eV between those cases, r²SCAN+rVV10 had the right sign in 8, and was off by 0.39 eV (72%) on average. The references are all one laboratory's, from growth that may not have reached equilibrium, and no compound was checked. RPBE has no dispersion term, so can put a state that dispersion binds, as it does a large adsorbed molecule, far too high. The methods' agreement is therefore also counted without it. "], "members": [{"member": "B", "r²SCAN+rVV10": 0.04, "HSE06-D3(BJ)": 0.02, "rev-vdW-DF2": 0.05, "RPBE": 0.05}, {"member": "N", "r²SCAN+rVV10": 0.08, "HSE06-D3(BJ)": 0.07, "rev-vdW-DF2": 0.09, "RPBE": 0.07}, {"member": "S", "r²SCAN+rVV10": -0.2, "HSE06-D3(BJ)": -0.17, "rev-vdW-DF2": -0.12, "RPBE": -0.14}], "agreement": {"margin": 0.03, "all methods but RPBE": {"on_each_member's_sign": {"agree": 2, "disagree": 0, "too_close_to_tell": 1}, "on_each_pair's_order": {"agree": 3, "disagree": 0}}, "all methods": {"on_each_member's_sign": {"agree": 2, "disagree": 0, "too_close_to_tell": 1}, "on_each_pair's_order": {"agree": 2, "disagree": 0, "too_close_to_tell": 1}}, "HSE06-D3(BJ) against r²SCAN+rVV10": {"on_each_member's_sign": {"agree": 2, "disagree": 0, "too_close_to_tell": 1}, "on_each_pair's_order": {"agree": 3, "disagree": 0}, "mean_difference": 0.0, "mean_absolute_difference_as_percent_of_the_mean_size": 18.8, "mean_absolute_difference_in_changes_between_members_as_percent_of_their_mean_size": 17.9}, "rev-vdW-DF2 against r²SCAN+rVV10": {"on_each_member's_sign": {"agree": 3, "disagree": 0}, "on_each_pair's_order": {"agree": 3, "disagree": 0}, "mean_difference": 0.0333, "mean_absolute_difference_as_percent_of_the_mean_size": 31.2, "mean_absolute_difference_in_changes_between_members_as_percent_of_their_mean_size": 25.0}, "RPBE against r²SCAN+rVV10": {"on_each_member's_sign": {"agree": 3, "disagree": 0}, "on_each_pair's_order": {"agree": 2, "disagree": 0, "too_close_to_tell": 1}, "mean_difference": 0.02, "mean_absolute_difference_as_percent_of_the_mean_size": 25.0, "mean_absolute_difference_in_changes_between_members_as_percent_of_their_mean_size": 25.0}}}]}